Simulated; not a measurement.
{"formula": "EuCu2Si2", "space_group": "I4/mmm", "property": "relaxed structure and formation energy", "method": {"name": "r²SCAN", "program": "dft", "known_error": "On alloys and other crystals with few anions or none in our tests, it missed measured formation enthalpies by 0.05 eV per atom and volumes by 1.5% on average. Its competing phases and elements may have used one too. Put on one zero, their energies agreed within 0.13 meV per atom in nine of ten, but about one magnetic run in fifty ended in another state."}, "notes": ["A learned potential took the relaxation's first steps, and DFT finished it. No distortion of lower symmetry was looked for, except any that an order of spins or orbitals brings, so the crystal may be unstable against one.", "The hull is built from a list of measured and predicted phases of these elements, in the same method. Most of those were relaxed by a learned potential and then loosely by DFT, which in a few left the potential's cell as it was.", "In our tests the cohesive energies of 22 transition metals missed by 0.4 eV per atom on average, and a compound carries its elements' errors in proportion.", "The states at the Fermi level are averaged over about 0.1 eV.", "The formation energy is relative to distorted bcc Eu (antiferromagnetic in r²SCAN), fcc Cu and diamond Si.", "Our list of phases has no other structure of this formula, so none was compared.", "r²SCAN puts Eu's filled 4f levels too high, which narrows the gap of a compound of divalent Eu or closes it, and its volume can be 5% too small. It also binds trivalent Eu too weakly, by about 0.6 eV for each Eu atom beyond its usual error, in our test against measurement.", "r²SCAN can choose the wrong magnetic order in a metal."], "structure": {"cell": {"a": 4.083, "c": 9.853}, "sites": [["Eu", "2a", 0, 0, 0], ["Cu", "4d", 0, 0.5, 0.25], ["Si", "4e", 0, 0, 0.3782]], "relaxed_in": "r²SCAN", "before_relaxation": {"source": "a calculated one from the Materials Project", "space_group": "I4/mmm", "cell": {"a": 4.086, "c": 9.876}, "sites": [["Eu", "2a", 0, 0, 0], ["Cu", "4d", 0, 0.5, 0.25], ["Si", "4e", 0, 0, 0.3785]]}}, "values": {"formation_energy_eV_per_atom": -0.501, "energy_above_hull_meV_per_atom": 0, "cohesive_energy_eV_per_atom": 4.36, "band_gap_eV": 0.0, "states_at_fermi_level_per_eV_per_atom": 0.59, "unenhanced_sommerfeld_coefficient_mJ_per_K2_per_mol_of_atoms": 1.39, "density_g_per_cm3": 6.78, "volume_Å3_per_atom": 16.42, "magnetic_order": "antiferromagnetic", "kind_of_order_is_decided_in_this_method": true, "net_moment_μB_per_formula_unit": 0.0, "dimensions_of_bonding": 3, "is_polar": false, "nearest_neighbours_Å": {"Cu–Si": 2.4, "Si–Si": 2.4, "Eu–Si": 3.13}, "neighbours": {"Eu": "8 Si at 3.13 Å and 8 Cu at 3.20 Å [2 more Si at 3.73 Å]", "Cu": "4 Si at 2.40 Å, 4 Cu at 2.89 Å and 4 Eu at 3.20 Å", "Si": "1 Si at 2.40 Å, 4 Cu at 2.40 Å and 4 Eu at 3.13 Å [1 more Eu at 3.73 Å]"}, "lowest_mixture_of_other_formulas": [{"formula": "EuCu9Si4", "space_group": "I4/mcm", "share_of_atoms": 0.467, "formation_energy_eV_per_atom": -0.267, "structure_is_by_analogy": true}, {"formula": "Eu2CuSi3", "space_group": "Fddd", "share_of_atoms": 0.4, "formation_energy_eV_per_atom": -0.641, "structure_is_by_analogy": true}, {"formula": "EuCuSi2", "space_group": "Cmcm", "share_of_atoms": 0.133, "formation_energy_eV_per_atom": -0.539, "structure_is_from": "Alexandria"}], "energy_above_that_mixture_meV_per_atom": -49}, "measured": ["Measurements find no magnetic order, down to 0.4 K, on a polycrystal (though single crystals were antiferromagnetic below about 10 K; quoted by Wang et al., Solid State Communications, 2010).", "The measured valence of the f ion is about 2.85, at a low temperature, by x-ray absorption, on a polycrystal (Alekseev et al., Journal of Physics: Condensed Matter, 2012)."], "notes_on_the_results": {"notes": ["The relaxed crystal is itself among the listed phases, one from the Materials Project, and the Materials Project or the COD lists a sample in its space group."]}, "run_times": {"relaxation_and_ground_state": ["r²SCAN single point, 6 runs (spin-polarised): from 9 s (5 atoms, 128 k-points) to 17 s (10 atoms, 256 k-points, light settings) on 4 vCPUs (AMD EPYC), summing to 78 s.", "r²SCAN single point, 2 runs (10 atoms, spin-polarised): 10 s (256 k-points, light settings) and 15 s (576 k-points) on 16 vCPUs (AMD EPYC).", "r²SCAN relaxation (5 atoms, 512 k-points, spin-polarised, 5 steps): 20 s on 4 vCPUs (AMD EPYC).", "r²SCAN single point with band energies (10 atoms, 576 k-points, bands at 240 k-points, spin-polarised): 29 s on 16 vCPUs (AMD EPYC).", "Together these used 21 vCPU-minutes."]}}